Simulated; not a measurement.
{"formula": "Y2RuRhGe2", "space_group": "Pmc2_1", "property": "optical response and colour of a metal", "method": {"name": "r²SCAN", "program": "dft", "known_error": "In our tests on 21 metals, its reflectance near 633 nm missed the measured one by 4 percentage points in the median, but by 19 to 28 in copper, TiN and AuAl₂, and in an earlier test by 38 in VN."}, "notes": ["The spectrum is that of independent particles, without local fields or spin–orbit coupling. The free electrons' damping isn't calculated, but taken as 0.1 eV. The transitions between bands are smeared by 0.1 eV, and their lifetimes, which would smooth peaks and dips, are left out.", "A reflectance is a flat surface's at normal incidence, and the colour is that of its mirror reflection in daylight. They and ε are means over polarisations. The film is free-standing and has that mean ε, and the sunlight is AM1.5G. The sphere is far smaller than the wavelength, and a value for a range is a mean over photon energy.", "The lowest plasmon is taken as the first energy at which ε₁ rises through zero with an ε₂ under 2, or under 5 if that zero is sharp. The strongest peak of energy loss can lie far higher. Over 8 eV ε₁ often grazes zero, so the plasmon can be many eV wide, and another zero could have counted. Its energy hasn't been tested against measurement."], "structure": {"cell": {"a": 4.363, "b": 7.345, "c": 6.992}, "sites": [["Y", "2a", 0, 0.0571, 0], ["Y", "2b", 0.5, 0.4428, 0.0155], ["Ru", "2a", 0, 0.3135, 0.6623], ["Rh", "2b", 0.5, 0.185, 0.3543], ["Ge", "2a", 0, 0.3607, 0.3057], ["Ge", "2b", 0.5, 0.1482, 0.7147]], "relaxed_in": "r²SCAN", "starting_structure": "a guess, made by putting other elements into another crystal's structure, and relaxing or resizing it with learned potentials"}, "values": {"unscreened_plasma_energy_of_free_electrons_eV": 2.35, "least_unscreened_plasma_energy_over_polarisations_eV": 1.78, "polarisation_of_plasmon_and_onset": "along a", "lowest_plasmon_eV": 16.46, "interband_onset_eV": null, "reflectance_percent": {"450 nm": 45, "550 nm": 47, "633 nm": 45, "650 nm": 45}, "permittivity_at_633_nm": {"ε1": 6.1, "ε2": 16}, "interband_ε2": {"0.5 eV": 48, "0.75 eV": 30, "1 eV": 28, "1.25 eV": 26, "1.5 eV": 21, "2 eV": 16, "3 eV": 13, "5 eV": 9.2}, "colour_CIELAB": {"L*": 74, "a*": -2, "b*": 2, "C*": 3}, "sunlight_absorbed_by_an_opaque_piece_percent": 50, "daylight_through_a_10_nm_film_percent": 27, "width_of_hyperbolic_range_eV": 0.0, "absorption_of_a_small_sphere_in_water_um2_per_um3": {"400 to 700 nm": 15, "700 to 1350 nm": 5.7}, "mean_interband_ε2_from_800_to_2500_nm": 29}, "ground_state": {"method": "r²SCAN", "program": "dft", "energy_above_hull_meV_per_atom": 11, "magnetic_order": "none"}, "notes_on_the_results": {"notes": ["The free electrons' plasma energy is 2.35 eV (3.1 along a, 2.0 along b and 1.8 along c). The plasmon is given for light polarised along a, where the crystal conducts best. That polarisation's ε₁ first rises through zero at 0.88 eV, but with an ε₂ of 25 that is too damped to count as a plasmon. The lowest zero that is sharp, or has little loss, is the plasmon at 16.46 eV.", "For light polarised along a, the ε₂ of the transitions between bands is already over 1 at 0.3 eV, the lowest energy that is looked at, so no onset is given. A clear window, in which it stays under 1 just above the plasmon, is looked for only where the plasmon lies under 5 eV.", "At 633 nm, depending on the polarisation, it reflects 47% along a, 46% along b and 41% along c, a contrast of 6 points.", "The absorption of a small sphere of it in water has no strong, clear peak between 0.5 and 5 eV, but rises to 46 μm² per μm³ by 5 eV. The sphere's plasmon needs ε₁ near −3.5 and a small ε₂.", "From 5.07 eV to 5.83 eV, ε₁ is negative for one polarisation and positive for another, and that is the widest of several such stretches. But to count as hyperbolic it has to be larger in size than ε₂ in both, and no such range is 0.05 eV wide. Within that stretch it comes nearest at 5.70 eV, where ε is 0.83 + 9.3i along a, −0.68 + 7.7i along b and −0.30 + 7.7i along c."]}, "run_times": {"this_property": ["r²SCAN single point with independent-particle optics (12 atoms, 280 k-points, 140-point k-mesh for the optics, 190 bands, k·p interpolation between the k-points): 3.0 min on 4 vCPUs (AMD EPYC)."]}}